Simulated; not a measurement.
{"formula": "Ba2Mg4InSi3", "space_group": "P-4m2", "property": "electric field gradients and quadrupole couplings", "method": {"name": "r²SCAN", "program": "dft", "known_error": "In our tests on 74 crystals, 83 quadrupole couplings of various elements lay typically 10% from the measured ones, and within 25% four times in five, though small ones can be far off."}, "notes": ["The gradients are for atoms at rest. Vzz is the tensor's principal value of largest size. A coupling is the size of eQVzz/h, for the isotope's tabulated quadrupole moment Q (Stone, IAEA, INDC(NDS)-0833, 2021). A site's number counts its element's sites in the structure's order.", "Spin–orbit coupling is left out, which can move the gradients at and beside In. In our tests it moved some heavy elements' by next to nothing, and Bi's in Bi₂Se₃ by over half."], "caution": "Some of these results are doubtful; see the notes after them.", "structure": {"cell": {"a": 4.655, "c": 11.671}, "sites": [["Ba", "2g", 0, 0.5, 0.2427], ["Mg", "1a", 0, 0, 0], ["Mg", "1b", 0.5, 0.5, 0], ["Mg", "2g", 0, 0.5, 0.6412], ["In", "1c", 0.5, 0.5, 0.5], ["Si", "1d", 0, 0, 0.5], ["Si", "2g", 0, 0.5, 0.8703]], "relaxed_in": "r²SCAN", "starting_structure": "a calculated one from the Alexandria database"}, "values": {"sites": {"Ba": {"Vzz_1e21_V_per_m2": 4.97, "asymmetry": 0.55, "isotope": "137Ba", "quadrupole_coupling_size_MHz": 28.4, "highest_NQR_line_MHz": 14.9}, "Mg1": {"Vzz_1e21_V_per_m2": 0.04}, "Mg2": {"Vzz_1e21_V_per_m2": -0.02}, "Mg3": {"Vzz_1e21_V_per_m2": -1.06, "asymmetry": 0.43, "isotope": "25Mg", "quadrupole_coupling_size_MHz": 5.11, "highest_NQR_line_MHz": 1.48}, "In": {"Vzz_1e21_V_per_m2": -23.3, "asymmetry": 0.0, "Vzz_axis": "along c", "isotope": "115In", "quadrupole_coupling_size_MHz": 435, "highest_NQR_line_MHz": 72.5}, "Si1": {"Vzz_1e21_V_per_m2": -4.64, "asymmetry": 0.0}, "Si2": {"Vzz_1e21_V_per_m2": 0.45, "asymmetry": 0.0}}}, "ground_state": {"method": "r²SCAN", "program": "dft", "energy_above_hull_meV_per_atom": 56, "magnetic_order": "none"}, "notes_on_the_results": {"notes": ["By Löwdin's projections, In's p orbital along the axis of Vzz holds 1.16 electrons, and the two across it 0.71 each on average. These counts move charge from anions to cations, so they compare only between sites with like neighbours, and to about 0.03 electron. In our tests such counts followed large changes of a gradient, but not always those of about 10%.", "At Ba, Mg1, Mg2, Mg3, Si1 and Si2, a coarser mesh of k-points may change the gradient by up to a quarter, or by 0.04 × 10²¹ V/m² where it is small.", "At Mg1 the asymmetry comes out as 0.00, and 25Mg's coupling and highest NQR line as 0.19 and 0.057 MHz. Only Vzz is given as a value, and it shows only that the gradient is near zero, since in a metal so small a one may be mostly the k-mesh's noise.", "At Mg2 the asymmetry comes out as 0.00, and 25Mg's coupling and highest NQR line as 0.09 and 0.027 MHz. Only Vzz is given as a value, and it shows only that the gradient is near zero, since in a metal so small a one may be mostly the k-mesh's noise."]}, "run_times": {"this_property": ["r²SCAN single point with electric field gradients (10 atoms, 1,568 k-points): 21 s on 16 vCPUs (AMD EPYC).", "r²SCAN single point with electric field gradients (10 atoms, 726 k-points): 27 s on 4 vCPUs (AMD EPYC).", "r²SCAN single point (10 atoms, 384 k-points): 24 s on 4 vCPUs (AMD EPYC).", "Together these used 9.0 vCPU-minutes."]}}